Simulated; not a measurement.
{"material": "ZrO2 with Ce on 6.25% of the cation sites, with the dopants in quasi-random arrangement 2, stress-free", "series": ["ZrO2 with 2 Ce on cation sites, in a cell of 32 formula units, stress-free: the dopants' arrangement changes", "ZrO2 with 2 X on cation sites, in a cell of 32 formula units, with the dopants in quasi-random arrangement 2, stress-free: the element X changes", "ZrO2 with n Ce on cation sites, in a cell of 32 formula units, with the dopants in quasi-random arrangement 2, stress-free: the number n changes"], "method": "Plane-wave PAW DFT in our DFT code, with static nuclei, in a neutral periodic cell of 32 formula units, Zr30Ce2O64. Structures were searched with the learned potential PET-MAD, which also proposed the steps, and relaxed on r²SCAN+rVV10's forces at the k-point (¼, ¼, ¼). Values in r²SCAN, PBEsol and LDA are each relaxed again in that functional, on its own lattice, and HSE06's are single points on the r²SCAN+rVV10 structures. Energies, gaps and charges are taken on four k-points that include Γ, after a search for lower electronic states, which also tries spin in the main method, and in the others if the gap is narrow. A gap is between the last filled and the first empty level there, a defect's included. The smooth cutoff is centred at 570 eV, or 510 eV in HSE06. The cell's edges are free and its angles held. The polar phase's long axis is a, its polar and spacer layers alternate along b, and its polar axis is c. Space groups are those of the pure oxides. The starting state was tested for a plateau by relaxing its atoms further, towards 0.001 eV/Å, and then its cell if they moved, and any fall of over 0.5 meV per formula unit was kept. The reversed states and any minimum on a route weren't tested so. The cations are in one fixed quasi-random arrangement. Coordinations are Hoppe's effective ones, with their weighted bond lengths. The dopants' and vacancies' sites aren't searched again in the reversed state, so it can differ in energy. Uniform reversal is a climbing elastic band on which the rows of anions along c are held in step, as is the ions' net shift along a and b. The atoms are otherwise free. A barrier is its top over the starting state. That top wasn't tested for a second unstable direction, so a lower way may lie beside it. The polarisation is half the charge that a reversal moves along c, by Berry phases. Those phases, and the images' and the reversed state's energies, are at (¼, ¼, ¼). The steepest slope is the field along c at which the band's own path would run downhill throughout. Nothing is relaxed in a field, so it only estimates the intrinsic coercive field. Real films switch by nuclei and moving walls, at lower fields. The free path holds no atoms, and its barrier depends on the cell's size. It was searched with PET-MAD, on which its way between the saddles rests. The other methods have only the saddle that is highest in the main one.", "known_errors": ["The checks against measurements give mean differences, for r²SCAN+rVV10 unless another method is named. Our marks were set beforehand. A value's is in brackets, and changes between compositions or stresses have to be within 50% of their size, with 80% going the right way.", "The polarisation by the tetragonal route, against spontaneous ones inferred from Y-doped HfO2 films: 12% off on 3 values (mark 20%). This met our marks.", "That polarisation, against √3 times the remanent one of (111) HfO2 films with Ce, Y or Zr: 2.1 times as large on 5 values (mark 20%); the changes are 46% off; 2 of 2 go the right way. This missed our marks. A remanent value counts only the part of a film that is polar and switches.", "The steepest slope of a uniform reversal's energy against its polarisation, on the route where it's least, against the coercive fields along c of (111) HfO2 films with Ce, Y or Zr: 7.7 times as large on 5 values (mark 50%). This missed our marks. Films switch by nuclei and moving walls.", "Barriers have no measured values. Other dopants weren't checked, nor the effects of vacancies or strain.", "VASP's r²SCAN+rVV10 differs by 4% on 22 barriers (of 74 meV per formula unit on average).", "In undoped crystals, on 24 barriers (of 106 meV per formula unit on average), the differences from the RPA are 5% for r²SCAN+rVV10, 7% for r²SCAN, 5% for PBEsol, 9% for LDA and 12% for HSE06.", "The free path is searched twice, the second time harder, and the lower sound one is kept. ", "Our DFT code warns that the Berry phases' mesh is coarse, but 2×2×4 k-points changed 15 polarisations by 0.3% at most.", "Another quasi-random arrangement of the dopants changed 48 uniform barriers by 11% on average, and 37 meV per formula unit at most."], "starting_state": {"r²SCAN+rVV10": {"a_b_c_A": [5.289, 5.087, 5.109], "volume_per_cation_site_A3": 34.37, "by_element": {"Ce": {"coordination": 6.7, "bond_A": 2.265, "bader_charge_e": 2.41}, "Zr": {"coordination": 6.7, "bond_A": 2.149, "bader_charge_e": 2.69}, "O": {"coordination": 3.4, "bond_A": 2.153, "bader_charge_e": -1.34}}, "mean_anion_shifts_from_fluorite_A": {"tetragonal_along_a": 0.353, "polar_along_c": 0.279, "antipolar_along_c": 0.275}}, "gap_eV": {"r²SCAN+rVV10": 2.34, "HSE06": 3.92}}, "uniform_reversal": {"by the tetragonal structure": {"motion": "The threefold oxygens go back through their fluorite sites, and the same layers end polar.", "barrier_meV_per_formula_unit": {"r²SCAN+rVV10": 33.7, "r²SCAN": 33.3, "PBEsol": 32.1, "HSE06": 33.1}, "polarisation_uC_per_cm2": {"r²SCAN+rVV10": 51.0, "r²SCAN": 49.0, "PBEsol": 51.5, "LDA": 53.3}, "steepest_slope_as_a_field_there_and_back_MV_per_cm": {"r²SCAN+rVV10": [9.3, 9.3], "r²SCAN": [9.0, 9.0], "PBEsol": [8.9, 9.0], "LDA": [8.7, 8.7]}, "reversed_state's_energy_meV_per_formula_unit": {"r²SCAN+rVV10": -0.1, "r²SCAN": -0.1, "PBEsol": -0.1, "LDA": -0.1}, "r²SCAN+rVV10": {"tetragonal_minimum": "yes", "anions'_mean_travel_against_the_cations_A": 0.558, "effective_charge_of_an_anion_over_that_travel_e": -1.96, "images": {"charge_switched_uC_per_cm2": [0.0, 7.1, 13.8, 20.5, 26.8, 38.0, 51.1, 64.2, 74.8, 81.6, 88.3, 95.0, 102.0], "energy_meV_per_formula_unit": [0.0, 5.8, 18.3, 29.9, 33.7, 26.2, 19.0, 26.2, 33.7, 29.9, 18.3, 5.7, -0.1], "largest_force_left_eV_per_A": 0.04}}, "top": {"r²SCAN+rVV10": {"a_b_c_A": [5.259, 5.11, 5.118], "volume_per_cation_site_A3": 34.39, "by_element": {"Ce": {"coordination": 7.1, "bond_A": 2.277, "bader_charge_e": 2.41}, "Zr": {"coordination": 6.3, "bond_A": 2.14, "bader_charge_e": 2.69}, "O": {"coordination": 3.2, "bond_A": 2.147, "bader_charge_e": -1.34}}, "mean_anion_shifts_from_fluorite_A": {"tetragonal_along_a": 0.299, "polar_along_c": -0.121, "antipolar_along_c": -0.09}}, "gap_eV": {"r²SCAN+rVV10": 2.58, "HSE06": 4.11}}}, "with the layers changing roles": {"motion": "The spacer layers turn polar as the polar ones turn into spacers. Halfway is the Pbcn structure, or the tetragonal one where the antipolar shift vanishes.", "barrier_meV_per_formula_unit": {"r²SCAN+rVV10": 34.9, "r²SCAN": 34.1, "PBEsol": 32.9, "HSE06": 33.9}, "polarisation_uC_per_cm2": {"r²SCAN+rVV10": 51.3, "r²SCAN": 49.1, "PBEsol": 51.7, "LDA": 53.5}, "steepest_slope_as_a_field_there_and_back_MV_per_cm": {"r²SCAN+rVV10": [8.9, 8.1], "r²SCAN": [8.9, 7.8], "PBEsol": [9.1, 8.3], "LDA": [8.6, 7.7]}, "reversed_state's_energy_meV_per_formula_unit": {"r²SCAN+rVV10": 4.2, "r²SCAN": 4.1, "PBEsol": 4.0, "LDA": 4.3}, "antipolar_shift_near_halfway_A": {"r²SCAN+rVV10": 0.01, "r²SCAN": 0.0, "PBEsol": 0.0, "LDA": 0.0}, "r²SCAN+rVV10": {"anions'_mean_travel_against_the_cations_A": 0.561, "effective_charge_of_an_anion_over_that_travel_e": -1.96, "images": {"charge_switched_uC_per_cm2": [0.0, 5.9, 11.7, 18.5, 26.7, 33.7, 40.0, 52.3, 62.6, 70.6, 75.8, 84.4, 90.6, 96.6, 102.6], "energy_meV_per_formula_unit": [0.0, 4.2, 14.3, 26.5, 33.8, 33.7, 30.4, 25.0, 19.4, 25.4, 33.3, 34.8, 17.6, 8.2, 4.2], "largest_force_left_eV_per_A": 0.07}}, "top": {"r²SCAN+rVV10": {"a_b_c_A": [5.262, 5.111, 5.119], "volume_per_cation_site_A3": 34.42, "by_element": {"Ce": {"coordination": 7.0, "bond_A": 2.275, "bader_charge_e": 2.41}, "Zr": {"coordination": 6.4, "bond_A": 2.141, "bader_charge_e": 2.69}, "O": {"coordination": 3.2, "bond_A": 2.147, "bader_charge_e": -1.34}}, "mean_anion_shifts_from_fluorite_A": {"tetragonal_along_a": 0.301, "polar_along_c": -0.127, "antipolar_along_c": 0.097}}, "gap_eV": {"r²SCAN+rVV10": 2.57, "HSE06": 4.1}}}, "across the cation planes": {"motion": "The threefold oxygens go on through a plane of cations, by the Pbcm structure. That moves charge the opposite way to the other two routes.", "barrier_meV_per_formula_unit": {"r²SCAN+rVV10": 128.3, "r²SCAN": 141.3, "PBEsol": 134.2, "LDA": 131.2, "HSE06": 162.1}, "polarisation_uC_per_cm2": {"r²SCAN+rVV10": 68.1, "r²SCAN": 69.5, "PBEsol": 68.1, "LDA": 68.2}, "steepest_slope_as_a_field_there_and_back_MV_per_cm": {"r²SCAN+rVV10": [13.1, 13.1], "r²SCAN": [14.0, 14.0], "PBEsol": [13.8, 13.8], "LDA": [13.7, 13.7]}, "reversed_state's_energy_meV_per_formula_unit": {"r²SCAN+rVV10": 0.0, "r²SCAN": 0.0, "PBEsol": 0.0, "LDA": 0.0}, "r²SCAN+rVV10": {"anions'_mean_travel_against_the_cations_A": 0.719, "effective_charge_of_an_anion_over_that_travel_e": -2.03, "images": {"charge_switched_uC_per_cm2": [0.0, 8.5, 19.2, 33.8, 50.6, 68.0, 85.5, 102.3, 116.9, 127.7, 136.1], "energy_meV_per_formula_unit": [0.0, 7.4, 31.1, 71.7, 111.7, 128.2, 111.6, 71.7, 31.2, 7.4, 0.0], "largest_force_left_eV_per_A": 0.03}}, "top": {"r²SCAN+rVV10": {"a_b_c_A": [5.319, 5.034, 5.005], "volume_per_cation_site_A3": 33.5, "by_element": {"Ce": {"coordination": 6.6, "bond_A": 2.268, "bader_charge_e": 2.4}, "Zr": {"coordination": 6.1, "bond_A": 2.128, "bader_charge_e": 2.67}, "O": {"coordination": 3.0, "bond_A": 2.12, "bader_charge_e": -1.33}}, "mean_anion_shifts_from_fluorite_A": {"tetragonal_along_a": 0.372, "polar_along_c": 0.626, "antipolar_along_c": 0.626}}, "gap_eV": {"r²SCAN+rVV10": 2.38, "HSE06": 3.94}}}}, "easiest_uniform_route": {"r²SCAN+rVV10": "by the tetragonal structure or with the layers changing roles (within 2 meV)", "r²SCAN": "by the tetragonal structure or with the layers changing roles (within 2 meV)", "PBEsol": "by the tetragonal structure or with the layers changing roles (within 2 meV)", "HSE06": "by the tetragonal structure or with the layers changing roles (within 2 meV)"}, "lowest_free_path_found": {"search": "PET-MAD relaxed 14 paths, towards 3 reversed states. The one that was kept, by its r²SCAN+rVV10 top, began as the route with the layers changing roles, taken as a moving front. It has 2 high summits in PET-MAD, of which r²SCAN+rVV10 refined 2.", "barrier_meV_per_formula_unit": {"r²SCAN+rVV10": 33.3, "r²SCAN": 32.9, "PBEsol": 31.5, "LDA": 27.1, "HSE06": 32.8}, "r²SCAN+rVV10": {"barrier_eV_per_cell": 1.07, "barrier_over_the_lowest_uniform_one": 0.99, "rows_of_oxygen_at_the_top": {"under a fifth of the way": 8, "on their way": 8, "over four fifths of the way": 0}}, "top": {"r²SCAN+rVV10": {"a_b_c_A": [5.259, 5.11, 5.119], "volume_per_cation_site_A3": 34.39, "by_element": {"Ce": {"coordination": 7.2, "bond_A": 2.281, "bader_charge_e": 2.41}, "Zr": {"coordination": 6.4, "bond_A": 2.141, "bader_charge_e": 2.69}, "O": {"coordination": 3.2, "bond_A": 2.148, "bader_charge_e": -1.34}}, "mean_anion_shifts_from_fluorite_A": {"tetragonal_along_a": 0.298, "polar_along_c": 0.121, "antipolar_along_c": 0.091}}, "gap_eV": {"r²SCAN+rVV10": 2.56, "HSE06": 4.09}}}, "changes": {"from": "ZrO2 with Ce on 6.25% of the cation sites, stress-free", "the barrier to uniform reversal by the tetragonal structure, in meV per formula unit": {"r²SCAN+rVV10": 0.6, "r²SCAN": 0.8, "PBEsol": 0.6, "LDA": 0.1, "HSE06": 0.9, "methods_agree_on_the_sign": "too close to tell"}, "the barrier to uniform reversal with the layers changing roles, in meV per formula unit": {"r²SCAN+rVV10": 2.8, "r²SCAN": 2.5, "PBEsol": 2.3, "HSE06": 2.4, "methods_agree_on_the_sign": "yes"}, "the barrier to uniform reversal across the cation planes, in meV per formula unit": {"r²SCAN+rVV10": -0.9, "r²SCAN": -0.8, "PBEsol": -0.4, "LDA": -0.3, "HSE06": -0.7, "methods_agree_on_the_sign": "too close to tell"}, "the barrier on the lowest free path found, in meV per formula unit": {"r²SCAN+rVV10": 2.0, "r²SCAN": 2.1, "PBEsol": 1.7, "LDA": 1.3, "HSE06": 2.2, "methods_agree_on_the_sign": "too close to tell"}, "the polarisation that reverses by the tetragonal structure, in μC/cm²": {"r²SCAN+rVV10": 0.0, "r²SCAN": 0.1, "PBEsol": 0.0, "LDA": 0.1, "methods_agree_on_the_sign": "too close to tell"}, "the polarisation that reverses across the cation planes, in μC/cm²": {"r²SCAN+rVV10": -0.1, "r²SCAN": -0.2, "PBEsol": -0.1, "LDA": -0.1, "methods_agree_on_the_sign": "too close to tell"}}, "r²SCAN+rVV10_structure_at_the_top_by_the_tetragonal_structure": {"cell_A": [[10.519, 0.0, 0.0], [0.0, 10.221, 0.0], [0.0, 0.0, 10.236]], "fractional_positions": {"Ce": "0.9972 0.9966 0.0183; 0.0031 0.2511 0.2721", "Zr": "0.9927 0.0033 0.5265; 0.0054 0.2506 0.7726; 0.9944 0.5053 0.0241; 0.9937 0.5055 0.5284; 0.0054 0.7463 0.2779; 0.0078 0.7433 0.7742; 0.2572 0.0028 0.2782; 0.2573 0.0057 0.7765; 0.2483 0.2510 0.0228; 0.2438 0.2459 0.5269; 0.2590 0.5045 0.2760; 0.2590 0.5039 0.7758; 0.2462 0.7471 0.0281; 0.2429 0.7478 0.5267; 0.4929 0.0019 0.0272; 0.4931 0.0044 0.5267; 0.5061 0.2465 0.2765; 0.5081 0.2469 0.7771; 0.4951 0.5019 0.0282; 0.4927 0.5031 0.5270; 0.5066 0.7479 0.2775; 0.5054 0.7470 0.7783; 0.7548 0.0007 0.2768; 0.7527 0.0016 0.7728; 0.7412 0.2427 0.0284; 0.7435 0.2492 0.5267; 0.7564 0.5040 0.2774; 0.7554 0.5013 0.7778; 0.7410 0.7450 0.0248; 0.7408 0.7462 0.5273", "O": "0.1517 0.1199 0.1469; 0.1099 0.1124 0.4023; 0.1472 0.1173 0.6480; 0.1105 0.1265 0.8921; 0.0982 0.3675 0.1211; 0.1639 0.3674 0.3841; 0.0874 0.3614 0.6271; 0.1647 0.3647 0.8757; 0.1499 0.6163 0.1479; 0.1016 0.6177 0.3995; 0.1465 0.6171 0.6493; 0.1047 0.6202 0.8988; 0.0973 0.8560 0.1374; 0.1642 0.8597 0.3812; 0.0854 0.8599 0.6303; 0.1568 0.8669 0.8841; 0.3972 0.1336 0.1470; 0.3548 0.1351 0.3977; 0.3965 0.1342 0.6484; 0.3567 0.1321 0.8975; 0.3432 0.3890 0.1320; 0.4136 0.3904 0.3797; 0.3386 0.3896 0.6299; 0.4126 0.3865 0.8827; 0.3984 0.6338 0.1478; 0.3530 0.6349 0.3979; 0.3968 0.6346 0.6477; 0.3543 0.6322 0.8983; 0.3403 0.8891 0.1309; 0.4128 0.8906 0.3799; 0.3355 0.8908 0.6293; 0.4077 0.8865 0.8813; 0.6418 0.1136 0.1481; 0.6024 0.1160 0.3976; 0.6455 0.1196 0.6476; 0.6033 0.1168 0.8982; 0.5908 0.3597 0.1295; 0.6614 0.3598 0.3788; 0.5885 0.3632 0.6310; 0.6626 0.3608 0.8811; 0.6471 0.6151 0.1473; 0.6026 0.6158 0.3978; 0.6460 0.6176 0.6494; 0.6026 0.6167 0.8982; 0.5879 0.8598 0.1307; 0.6608 0.8597 0.3811; 0.5861 0.8638 0.6331; 0.6569 0.8628 0.8824; 0.8813 0.1276 0.1470; 0.8495 0.1288 0.4027; 0.8974 0.1335 0.6474; 0.8511 0.1342 0.8924; 0.8420 0.3839 0.1332; 0.9028 0.3953 0.3897; 0.8388 0.3870 0.6350; 0.9139 0.3899 0.8799; 0.8986 0.6275 0.1502; 0.8512 0.6380 0.3973; 0.8952 0.6340 0.6483; 0.8527 0.6297 0.9000; 0.8377 0.8764 0.1361; 0.9154 0.8926 0.3762; 0.8329 0.8929 0.6220; 0.9002 0.8795 0.8694"}}, "run_times": ["tighter r²SCAN+rVV10 relaxations of the phases in our DFT code, 4 runs (96 atoms): 59 to 81 s each on 8 vCPUs (AMD EPYC, Intel Xeon).", "one route's r²SCAN+rVV10 relaxations and elastic bands in our DFT code, with starts and steps from PET-MAD, 3 runs (96 atoms): 346 to 728 s each on 16 vCPUs (AMD EPYC).", "a search for paths with PET-MAD, and its r²SCAN+rVV10 saddles in our DFT code, 2 runs (96 atoms): 1,938 to 2,416 s each on 16 vCPUs (Intel Xeon).", "r²SCAN+rVV10 single points in our DFT code, with a search for lower electronic states and Bader charges (96 atoms): 1,037 s on 8 vCPUs (AMD EPYC).", "the phases, bands and saddle relaxed again in r²SCAN, in our DFT code, with steps from PET-MAD (96 atoms): 1,045 s on 8 vCPUs (AMD EPYC).", "tighter r²SCAN relaxations of the phases in our DFT code (96 atoms): 176 s on 8 vCPUs (AMD EPYC).", "r²SCAN single points in our DFT code, with a search for lower electronic states (96 atoms): 653 s on 8 vCPUs (AMD EPYC).", "the phases, bands and saddle relaxed again in PBEsol, in our DFT code, with steps from PET-MAD (96 atoms): 766 s on 8 vCPUs (AMD EPYC).", "tighter PBEsol relaxations of the phases in our DFT code (96 atoms): 637 s on 8 vCPUs (Intel Xeon).", "PBEsol single points in our DFT code, with a search for lower electronic states (96 atoms): 1,081 s on 8 vCPUs (Intel Xeon).", "the phases, bands and saddle relaxed again in LDA, in our DFT code, with steps from PET-MAD (96 atoms): 2,991 s on 8 vCPUs (Intel Xeon).", "tighter LDA relaxations of the phases in our DFT code (96 atoms): 93 s on 8 vCPUs (Intel Xeon).", "LDA single points in our DFT code, with a search for lower electronic states (96 atoms): 392 s on 8 vCPUs (Intel Xeon).", "HSE06 single points in our DFT code, with a search for lower electronic states (96 atoms): 2,404 s on 16 vCPUs (AMD EPYC).", "r²SCAN+rVV10 single points in our DFT code, with a search for lower electronic states and Berry phases (96 atoms): 953 s on 16 vCPUs (AMD EPYC).", "r²SCAN single points in our DFT code, with a search for lower electronic states and Berry phases (96 atoms): 2,822 s on 8 vCPUs (Intel Xeon).", "PBEsol single points in our DFT code, with a search for lower electronic states and Berry phases (96 atoms): 1,717 s on 8 vCPUs (Intel Xeon).", "LDA single points in our DFT code, with a search for lower electronic states and Berry phases (96 atoms): 1,329 s on 8 vCPUs (AMD EPYC)."]}